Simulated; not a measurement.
{"formula": "MnB", "space_group": "Pnma", "property": "phonon spectrum", "method": {"name": "harmonic phonons by finite displacements in r²SCAN", "program": "The DFT code for the forces and phonopy 4.13 for the interpolation, with our own scripts for the force constants and sums", "known_error": "In our tests on crystals that r²SCAN makes magnetic metals, the highest optical frequency at Γ, without any longitudinal shift, was typically 4% from the measured one and at worst 19% (12 crystals), but it gave a stable ferromagnet (hcp Co) a large imaginary mode in two programs."}, "notes": ["The force constants are from frozen waves at 10 distinct wavevectors, on a superlattice that is at least 10 Å across.", "The electrons are smeared by 0.15 eV, which weakens any anomaly that comes from the Fermi surface.", "The sums over the modes are given whether or not the crystal survives to each temperature, and leave out anharmonicity, thermal expansion, the electrons' part and the spins' part.", "The k-points can move a metal's low modes far: in our tests a denser mesh raised one by half in one metal, and made a large imaginary one real in another.", "An instability that the Fermi surface causes between the calculated wavevectors could be missed, as could a weak one to a uniform strain.", "The Debye temperature is that of a Debye spectrum with the same mean frequency, and can lie far from the usual one, which rests on the sound waves.", "The dispersion's lines are in the reciprocal axes of the conventional cell, and run from Γ up to the wave that doubles the primitive cell. A point with * is interpolated, which is least sure for the lowest branches, and can make a real mode imaginary.", "Wavevectors q are in the reciprocal axes of the conventional cell.", "The remaining notes are on the crystal's structure and ground state.", "r²SCAN can give a metal moments that are too large, or that the real one lacks, and can choose the wrong order."], "values": {"has_imaginary_modes": false, "highest_frequency_cm-1": 782, "optical_frequencies_at_gamma_cm-1": [252, 256, 257, 273, 274, 278, 286, 303, 337, 484, 503, 504, 515, 560, 578, 579, 615, 642, 642, 771, 776], "frequencies_at_zone_boundary_cm-1": {"q = (1/2, 0, 0)": [155, 155, 162, 162, 211, 211, 273, 273, 299, 299, 320, 320, 492, 492, 519, 519, 585, 585, 588, 588, 648, 648, 770, 770], "q = (0, 0, 1/2)": [191, 191, 213, 213, 262, 262, 272, 272, 297, 297, 309, 309, 496, 496, 505, 505, 555, 555, 597, 597, 650, 650, 771, 771], "q = (1/2, 0, 1/2)": [206, 206, 228, 228, 242, 242, 253, 253, 304, 304, 321, 321, 498, 498, 506, 506, 573, 573, 578, 578, 648, 648, 767, 767], "q = (0, 1/2, 0)": [243, 243, 256, 256, 279, 279, 299, 299, 301, 301, 314, 314, 519, 519, 526, 526, 577, 577, 595, 595, 743, 743, 750, 750], "q = (0, 1/2, 1/2)": [247, 247, 258, 258, 275, 275, 278, 278, 292, 292, 340, 340, 517, 517, 528, 528, 574, 574, 598, 598, 744, 744, 745, 745], "q = (1/2, 1/2, 0)": [250, 250, 250, 250, 286, 286, 286, 286, 313, 313, 313, 313, 525, 525, 525, 525, 586, 586, 586, 586, 748, 748, 748, 748], "q = (1/2, 1/2, 1/2)": [252, 252, 252, 252, 282, 282, 282, 282, 317, 317, 317, 317, 523, 523, 523, 523, 586, 586, 586, 586, 745, 745, 745, 745]}, "dispersion_cm-1": {"(ζ, 0, 0)": {"ζ = 0": [0, 0, 0, 252, 256, 257, 273, 274, 278, 286, 303, 337, 484, 503, 504, 515, 560, 578, 579, 615, 642, 642, 771, 776], "ζ = 1/8*": [40, 44, 59, 242, 246, 258, 268, 284, 288, 288, 296, 336, 485, 502, 506, 517, 562, 579, 580, 613, 642, 643, 771, 775], "ζ = 1/4*": [80, 86, 114, 220, 222, 264, 271, 277, 292, 293, 301, 332, 486, 500, 510, 521, 567, 581, 583, 607, 644, 645, 770, 773], "ζ = 3/8*": [119, 126, 163, 193, 194, 247, 270, 273, 297, 298, 312, 327, 489, 496, 515, 522, 576, 584, 585, 598, 647, 647, 770, 771], "ζ = 1/2": [155, 155, 162, 162, 211, 211, 273, 273, 299, 299, 320, 320, 492, 492, 519, 519, 585, 585, 588, 588, 648, 648, 770, 770]}, "(0, ζ, 0)": {"ζ = 0": [0, 0, 0, 252, 256, 257, 273, 274, 278, 286, 303, 337, 484, 503, 504, 515, 560, 578, 579, 615, 642, 642, 771, 776], "ζ = 1/8*": [80, 88, 123, 242, 261, 267, 276, 278, 278, 296, 304, 335, 502, 503, 519, 519, 561, 579, 579, 613, 642, 645, 775, 778], "ζ = 1/4*": [150, 167, 219, 238, 267, 275, 279, 286, 288, 306, 311, 326, 504, 522, 529, 540, 566, 579, 584, 609, 658, 663, 780, 781], "ζ = 3/8*": [204, 231, 245, 264, 267, 281, 291, 295, 299, 304, 311, 320, 508, 522, 534, 535, 573, 579, 590, 602, 702, 704, 770, 776], "ζ = 1/2": [243, 243, 256, 256, 279, 279, 299, 299, 301, 301, 314, 314, 519, 519, 526, 526, 577, 577, 595, 595, 743, 743, 750, 750]}, "(0, 0, ζ)": {"ζ = 0": [0, 0, 0, 252, 256, 257, 273, 274, 278, 286, 303, 337, 484, 503, 504, 515, 560, 578, 579, 615, 642, 642, 771, 776], "ζ = 1/8*": [55, 62, 86, 246, 254, 268, 269, 275, 275, 285, 309, 337, 485, 503, 503, 515, 558, 576, 580, 614, 643, 643, 771, 775], "ζ = 1/4*": [107, 120, 168, 236, 258, 264, 265, 268, 283, 287, 315, 337, 488, 500, 502, 514, 554, 570, 585, 610, 646, 646, 771, 774], "ζ = 3/8*": [154, 171, 216, 243, 245, 262, 265, 266, 279, 299, 315, 327, 492, 500, 500, 511, 553, 562, 590, 604, 649, 649, 770, 772], "ζ = 1/2": [191, 191, 213, 213, 262, 262, 272, 272, 297, 297, 309, 309, 496, 496, 505, 505, 555, 555, 597, 597, 650, 650, 771, 771]}}, "density_of_states": {"bin_width_cm-1": 40, "percent_of_modes": [0, 0, 1, 1, 3, 7, 16, 18, 4, 0, 0, 0, 10, 7, 15, 1, 5, 2, 2, 7]}, "mean_frequency_cm-1": 437, "mean_frequency_by_element_cm-1": {"Mn": 280, "B": 594}, "debye_temperature_of_the_mean_frequency_K": 838, "widest_gap_cm-1": 144, "branch_groups": [{"branches": 12, "range_cm-1": [0, 340], "kinetic_energy_percent": {"Mn": 95}}, {"branches": 4, "range_cm-1": [484, 542], "kinetic_energy_percent": {"B": 93}}, {"branches": 4, "range_cm-1": [553, 615], "kinetic_energy_percent": {"B": 94}}, {"branches": 4, "range_cm-1": [642, 782], "kinetic_energy_percent": {"B": 98}}], "zero_point_energy_meV_per_atom": 81.2, "vibrational_free_energy_meV_per_atom": {"50 K": 81, "100 K": 81, "200 K": 76, "298 K": 65, "600 K": 0, "1000 K": -141}, "vibrational_entropy_J_per_K_mol_atoms": {"50 K": 0.2, "100 K": 1.7, "200 K": 7.5, "298 K": 13.4, "600 K": 27.6, "1000 K": 39.5}, "isochoric_heat_capacity_J_per_K_mol_atoms": {"50 K": 0.6, "100 K": 4.6, "200 K": 12.5, "298 K": 17.3, "600 K": 22.5, "1000 K": 24.0}, "isochoric_specific_heat_at_298_K_J_per_g_K": 0.526, "mean_on_site_force_constant_N_per_m": {"Mn": 273, "B": 234}, "rms_displacement_along_one_axis_at_298_K_Å": {"Mn": 0.049, "B": 0.061}, "rms_displacement_along_one_axis_at_0_K_Å": {"Mn": 0.034, "B": 0.053}, "rms_displacement_by_axis_at_298_K_Å": {"Mn": {"a": 0.051, "b": 0.049, "c": 0.047}, "B": {"a": 0.064, "b": 0.057, "c": 0.063}}}, "measured": ["Measured: Debye temperature 356 K (calorimetric, low-temperature specific heat).", "Measured: heat capacity 35.8 J/(mol K) (orthorhombic, 298.15 K).", "Measured: standard entropy 32.4 J/(mol K) (298 K).", "Measured: standard entropy 32.4 J/(mol K) (orthorhombic, 298.15 K)."], "structure": {"cell": {"a": 5.485, "b": 2.956, "c": 4.106}, "sites": [["Mn", "4c", 0.1749, 0.25, 0.1223], ["B", "4c", 0.0339, 0.25, 0.6162]], "relaxed_in": "r²SCAN", "starting_structure": "a measured one from the Crystallography Open Database"}, "ground_state": {"method": "r²SCAN", "program": "dft", "energy_above_hull_meV_per_atom": 0, "magnetic_order": "ferromagnetic"}, "notes_on_the_results": {"notes": ["The zone's boundary is listed only where a wave doubles the cell. The softest mode there has 86% of its kinetic energy on Mn and 14% on B, and moves the atoms mostly along c. Mn moves furthest.", "The forces are those of its calculated ferromagnetic order at 0 K."]}, "run_times": {"this_property": ["r²SCAN single point, 45 runs (spin-polarised): from 16 s (8 atoms, 1,440 k-points) to 9.8 min (32 atoms, 360 k-points) on 16 vCPUs, summing to 2.7 h.", "phonopy, phonon spectrum and thermal properties from given force constants (8 atoms): 1 s on 4 vCPUs (Intel Xeon).", "phonopy, phonon density of states from given force constants (8 atoms): 1 s on 4 vCPUs (Intel Xeon).", "phonopy, phonon dispersion from given force constants (8 atoms): 1 s on 4 vCPUs (Intel Xeon).", "Together these used 44 vCPU-hours."]}}